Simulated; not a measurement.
{"material": "Ruddlesden–Popper Sr₄Ti₃O₁₀ with 2 Hf for Ti in 2 formula units, in the lowest arrangement found, stress-free", "wanted": "its permittivity, soft modes and gap, as a capacitor's dielectric", "series": ["Ruddlesden–Popper Sr₄Ti₃O₁₀ with 2 M for Ti in 2 formula units, in the lowest arrangement found, stress-free: M changes", "Ruddlesden–Popper Sr₄Ti₃O₁₀ with n times 1 Hf for Ti, in the lowest arrangement found, stress-free: the share changes"], "method": "Plane-wave PAW DFT in VASP 6.6.1 (a patched build, r10), at 0 K and without spin, in a neutral periodic cell, Sr₈Ti₄Hf₂O₂₀. It has a cutoff of 600 eV, mostly the GW potentials, a correction for Pulay stress, and 16 k-points, moved a quarter of a step off Γ. The learned potential PET-MAD relaxed all 6 distinct arrangements of the added and missing atoms. It then searched for distortions from 190 shaken starts, and PBEsol relaxed its lowest 3 minima and went on from the lowest. The arrangements had two searches, of which the second and longer favoured symmetric ones, and replaced the first only if PBEsol put it 3 meV per formula unit lower. As the cell repeats, its added Hf atoms form endless sheets of sites under 4 Å apart. Each functional relaxed the atoms and the lattice itself, and went on downhill wherever a vibration at Γ was unstable, alone or with a strain, whose stiffness was taken from the learned potential. So only distortions with this cell's period were tried. PBEsol then relaxed the cell again from forms in which some or all of its oppositely polarised chains of octahedra were made parallel. None ended in another form of this phase that was clearly lower. Force constants are by central differences: along all 99 directions in PBEsol, and along the soft and polar ones (27 in r²SCAN+rVV10 and 24 in the LDA) in the others, with PBEsol's between the rest. Optical permittivities and Born charges are by perturbation theory, which VASP doesn't have for meta-GGAs. So each permittivity that is labelled r²SCAN+rVV10 has that functional's structure and forces, but PBEsol's optical part and Born charges on that structure. For fields of 1 MV/cm, the atoms are relaxed at fixed strain under the field's forces on their zero-field Born charges, with the symmetry that the field leaves. Gaps are on a finer mesh through Γ. A hybrid's is for the r²SCAN+rVV10 structure, as PBEsol's gap there plus the hybrid's change from it on a coarse mesh. The dielectric-dependent hybrid is PBE0 with its share of exact exchange set to 1 over PBEsol's mean optical permittivity there.", "definitions": "Permittivities are relative and at fixed strain, for one domain with classical ions at 0 K, and have no part from moving walls, hopping defects or carriers. a, b and c are the conventional axes of the ideal Ruddlesden–Popper structure, as this cell deforms them. Where it shears them, values along a, b and c are along the three perpendicular directions that lie nearest to them. A mean is a third of the trace. A numerical range is for every force constant being 0.1 eV/Å² stiffer or softer, and a permittivity is given as over a value where a direction that carries a dipole is too flat to resolve. The permittivity between two fields is the change in electric displacement over the change in field, each applied to the relaxed cell. An axis's soft mode is the lowest transverse vibration that gives at least a tenth of the ions' permittivity along it, or else the one that gives most. Where several give about a tenth, a slight change in the forces can change which that is. A negative frequency is an imaginary one. A polar distortion is one that allows a polarisation which the ions on their ideal sites wouldn't, and may be only a dopant's off-centring. Shifts are from the nearest ideal sites, less the anions' mean shift. Their polarisation has no part from the electrons, and includes that of the atoms that move around a dopant or vacancy, which isn't ferroelectricity. Space groups hold within 0.012 Å, and coordinations are Hoppe's effective ones. A cell's framework is the bonds of the cations on Ti's sites, up to 1.3 times each one's mean length. The cell counts as its phase while it keeps most of the ideal framework's bonds, gains few others, and keeps roughly its shape, so it may be tilted, distorted, or rebuilt around a dopant.", "known_errors": ["Against measurements, where the first method is judged by marks that were set beforehand. In these checks alone, a cell with any polar distortion counts as having a 1/ε of 0, since none of the measured crystals is ferroelectric.", "1/ε of titanates and KTaO₃ at room temperature, in r²SCAN+rVV10, PBEsol and the LDA: 5 values are off by a mean 46%, 61% and 32%, or with signs −43%, −61% and −12% (mark 20%). That misses. Scored again afterwards, with each polar cell's own permittivity: 5 values are off by a mean 36%, 42% and 32%, or with signs −33%, −41% and −12%.", "1/ε of rutile, titanates and BaZrO₃ under 50 K, in r²SCAN+rVV10, PBEsol and the LDA: 6 values are off by a mean 32%, 49% and 31%, or with signs −27%, −49% and −2.7% (mark 20%). That misses.", "1/ε between undoped oxides or their axes, in r²SCAN+rVV10, PBEsol and the LDA: 20 changes are off by 23%, 24% and 26% of their mean size (mark 50%); the sign is right in 20, 20 and 20 of 20 (mark 80%). That passes. Scored again afterwards, with each polar cell's own permittivity: 20 changes are off by 24%, 26% and 26% of their mean size; the sign is right in 20, 19 and 20 of 20.", "1/ε with doping or alloying, in rutile, perovskites and MgO, where Al in rutile has only a sign, in r²SCAN+rVV10, PBEsol and the LDA: 7 changes are off by 132%, 122% and 136% of their mean size (mark 50%); the sign is right in 8, 5 and 7 of 10 (mark 80%). That misses. Scored again afterwards, with each polar cell's own permittivity: 7 changes are off by 62%, 72% and 63% of their mean size; the sign is right in 8, 6 and 7 of 10.", "Whether a crystal, alloy or strained film is ferroelectric when cold, in r²SCAN+rVV10, PBEsol and the LDA: it's right in 17, 15 and 17 of 19 (mark 80%). That passes.", "SrTiO₃'s permittivity between ±1 MV/cm at room temperature, from a fit that is probably extrapolated, and which of two directions in rutile a field lowers more, in r²SCAN+rVV10, PBEsol and the LDA: 1 value is off by 39%, 54% and 17%, or with signs 39%, 54% and 17% (mark 30%); the sign is right in 1, 1 and 1 of 1 (mark 100%). That misses.", "Undoped oxides' soft modes at room temperature, in r²SCAN+rVV10, PBEsol and the LDA: 11 values are off by a mean 17%, 27% and 15%, or with signs −14%, −27% and −9% (mark 15%). That misses.", "Undoped oxides' lattice constants at room temperature, in r²SCAN+rVV10, PBEsol and the LDA: 12 values are off by a mean 0.2%, 0.3% and 1.2%, or with signs −0.2%, −0.3% and −1.2% (mark 0.5%). That passes.", "Undoped oxides' optical permittivity, which for the first method is PBEsol's on its structure, in r²SCAN+rVV10, PBEsol and the LDA: 7 values are off by a mean 15%, 16% and 15%, or with signs 15%, 16% and 15% (mark 10%). That misses.", "Undoped oxides' gaps, mostly optical ones, in HSE06, the dielectric-dependent hybrid, r²SCAN+rVV10, PBEsol and the LDA: 18 values are off by a mean 8%, 6%, 29%, 42% and 40%, or with signs −2.6%, 3.0%, −29%, −42% and −40% (mark 10%); 11 changes are off by 38%, 20%, 38%, 48% and 43% of their mean size (mark 50%); the sign is right in 10, 11, 10, 9 and 10 of 11 (mark 80%). That passes.", "A ferroelectric cell's permittivity is that of one frozen domain. So a dopant or strain that makes it more polar can lower it here, and yet raise it at room temperature, by bringing the Curie point nearer. No such permittivity has a check against measurements.", "A finer k-mesh moved a soft mode's force constant by up to 0.1 eV/Å² in rutile, anatase and SrTiO₃, which is about 3% of a permittivity of 100, and 30% of one of 1,000. Equivalent axes can differ by as much. Four cases were repeated whole on finer meshes, which moved their gaps by under 1%.", "In the first 63 repeats in Quantum ESPRESSO, with other potentials, PBEsol's 1/ε differed by a median 3%. Soft crystals differed more: KTaO₃'s permittivity was about 330 here and 2,500 there, and BaO's 109 and 75.", "A doped cell is one arrangement, and not an average over them. So the arrangement, and the cell's shape, can decide the sign of a change, and of a trend with the share.", "The learned potential slightly favours polar forms. Of the first 135 cells that were searched again from another seed, two ended lower, by 1 and 4 meV per formula unit. "], "doubts": ["Some of these results are doubtful; see the notes after them."], "static_permittivity_along_a_b_c": {"r²SCAN+rVV10": [580, 580, 26.1], "PBEsol": [93.4, 93.4, 27.0], "LDA": [150, 150, 25.7]}, "mean_static_permittivity": {"r²SCAN+rVV10": 396, "PBEsol": 71.3, "LDA": 108}, "principal_static_permittivities": {"r²SCAN+rVV10": [26.1, 570, 600], "PBEsol": [26.9, 84.7, 102], "LDA": [25.6, 146, 153]}, "optical_permittivity_along_a_b_c": {"PBEsol on the r²SCAN+rVV10 structure": [5.19, 5.19, 5.06], "PBEsol": [5.09, 5.09, 5.02], "LDA": [5.19, 5.19, 5.08]}, "along b (the most polarisable axis in PBEsol)": {"static_permittivity's_numerical_range": {"r²SCAN+rVV10": [425, 930], "PBEsol": [88.0, 99.6], "LDA": [136, 166]}, "permittivity_between_fields_of_±1_MV_per_cm": {"r²SCAN+rVV10": 137, "PBEsol": 157, "LDA": 125}, "polarisation_gained_in_each_field_uC_per_cm2": {"r²SCAN+rVV10": [12.05, 12.05], "PBEsol": [13.84, 13.84], "LDA": [10.97, 10.97]}, "energy_stored_in_each_field_J_per_cm3": {"r²SCAN+rVV10": [3.81, 3.81], "PBEsol": [5.51, 5.51], "LDA": [4.65, 4.65]}}, "soft_mode_along_a_b_c_per_cm": {"r²SCAN+rVV10": [44, 44, 223], "PBEsol": [113, 113, 212], "LDA": [70, 70, 218]}, "its_share_of_the_ions'_permittivity": {"r²SCAN+rVV10": [0.47, 0.47, 0.35], "PBEsol": [0.15, 0.15, 0.28], "LDA": [0.17, 0.17, 0.12]}, "the_cell's_lowest_and_highest_optical_vibration_per_cm": {"PBEsol": [58, 842]}, "gap_eV": {"r²SCAN+rVV10": 2.31, "PBEsol": 2.05, "LDA": 1.82, "HSE06": 3.47, "dielectric-dependent hybrid": 3.68}, "dielectric-dependent_hybrid's_share_of_exact_exchange": 0.194, "space_group": {"r²SCAN+rVV10": "P2_1/c", "PBEsol": "P2_1/c", "LDA": "P2_1/c"}, "a_b_c_A": {"r²SCAN+rVV10": [3.939, 3.939, 28.543], "PBEsol": [3.943, 3.943, 28.398], "LDA": [3.898, 3.898, 28.205]}, "angles_deg": {"r²SCAN+rVV10": [90.0, 90.0, 90.0], "PBEsol": [89.9, 89.9, 90.0], "LDA": [89.9, 89.9, 90.1]}, "volume_per_formula_unit_A3": {"r²SCAN+rVV10": 221.38, "PBEsol": 220.77, "LDA": 214.27}, "mean_polar_shift_of_Ti_along_a_b_c_A": {"r²SCAN+rVV10": [0.0, 0.0, 0.0], "PBEsol": [0.0, 0.0, 0.0], "LDA": [0.0, 0.0, 0.0]}, "mean_angle_at_the_anions_that_join_octahedra_deg": {"r²SCAN+rVV10": 171.2, "PBEsol": 168.0, "LDA": 169.0}, "what_explains_them_in_r²SCAN+rVV10": {"by_element": {"Sr": {"mean_bond_A": 2.695, "shortest_bond_A": 2.464, "coordination": 9.4, "largest_shift_A": 0.14, "mean_PBEsol_born_charge_along_a_b_c_e": [2.43, 2.43, 2.69]}, "Ti": {"mean_bond_A": 1.964, "shortest_bond_A": 1.936, "coordination": 6.0, "largest_shift_A": 0.12, "mean_PBEsol_born_charge_along_a_b_c_e": [6.96, 6.96, 5.73]}, "Hf": {"mean_bond_A": 2.054, "shortest_bond_A": 2.038, "coordination": 6.0, "largest_shift_A": 0.0, "mean_PBEsol_born_charge_along_a_b_c_e": [5.76, 5.76, 6.15]}, "O": {"largest_shift_A": 0.52, "mean_PBEsol_born_charge_along_a_b_c_e": [-2.94, -2.94, -2.84]}}, "framework's_bonds": {"ideal": 36, "lost": 0, "new": 0}, "valence_edge": {"over_the_mean_potential_at_the_oxygen_cores_eV": 121.91, "elements'_shares": {"O": 0.93, "Hf": 0.05}}, "conduction_edge": {"over_the_mean_potential_at_the_oxygen_cores_eV": 124.22, "elements'_shares": {"Ti": 0.95}}}, "changes": {"from": "Ruddlesden–Popper Sr₄Ti₃O₁₀, stress-free", "1000 over the mean static permittivity": {"r²SCAN+rVV10": -2.9, "PBEsol": 12.0, "LDA": 2.5, "methods_agree_on_the_sign": "no"}, "the permittivity between fields of ±1 MV/cm along the most polarisable axis": {"r²SCAN+rVV10": -10.0, "PBEsol": -15.0, "LDA": -10.0, "methods_agree_on_the_sign": "yes"}, "the gap, in eV": {"r²SCAN+rVV10": 0.04, "PBEsol": 0.18, "LDA": -0.06, "HSE06": 0.07, "dielectric-dependent hybrid": 0.23, "methods_agree_on_the_sign": "no"}}, "a_further_search": "A search three times as long as the first, from another seed, ended no more than 0.5 meV per formula unit lower in PBEsol.", "r²SCAN+rVV10_structure": {"cell_A": [[3.938, 3.938, 0.001], [3.939, -3.939, 0.0], [-1.971, -1.971, -14.272]], "fractional_positions": {"Sr": "0.2025 0.5003 0.4067; 0.0732 0.4999 0.1483; 0.7025 0.9997 0.4067; 0.2975 0.0003 0.5933; 0.5732 0.0001 0.1483; 0.4268 0.9999 0.8517; 0.7975 0.4997 0.5933; 0.9268 0.5001 0.8517", "Ti": "0.3592 0.5000 0.7150; 0.1408 0.0000 0.2850; 0.8592 0.0000 0.7150; 0.6408 0.5000 0.2850", "Hf": "0.0000 0.0000 0.0000; 0.5000 0.5000 0.0000", "O": "0.1048 0.2532 0.7173; 0.1112 0.7536 0.7166; 0.2888 0.4989 0.5793; 0.4260 0.5016 0.8534; 0.3888 0.2536 0.2834; 0.6048 0.2468 0.7173; 0.2112 0.9989 0.4207; 0.7888 0.0011 0.5793; 0.0740 0.0016 0.1466; 0.9260 0.9984 0.8534; 0.3164 0.1834 0.9995; 0.3952 0.7532 0.2827; 0.6112 0.7464 0.7166; 0.1836 0.6834 0.0005; 0.8952 0.7468 0.2827; 0.8888 0.2464 0.2834; 0.7112 0.5011 0.4207; 0.5740 0.4984 0.1466; 0.6836 0.8166 0.0005; 0.8164 0.3166 0.9995"}}, "notes_on_the_results": {"doubts": ["In r²SCAN+rVV10 a vibration that carries a dipole is so soft that the static permittivity along b (the most polarisable axis in PBEsol) is uncertain by more than 20%.", "The functionals differ more than twofold on the static permittivity along b (the most polarisable axis in PBEsol).", "In PBEsol a field of 1 MV/cm seems to switch the cell to another polarisation or form, which may even lie slightly lower, so the permittivity between the fields includes that jump, and may not be reversible.", "In r²SCAN+rVV10 a vibration is so flat that the space group, and the directions of any tilts or polarisation, aren't settled."]}, "run_times": ["a search with the learned potential PET-MAD, 2 runs (34 atoms): 286 to 510 s each on 16 vCPUs (AMD EPYC).", "a search with the learned potential PET-MAD (34 atoms): 273 s on 32 vCPUs (Intel Xeon).", "PBEsol relaxation in VASP, 22 runs (34 atoms): 272 to 1,552 s each on 32 vCPUs (AMD EPYC, Intel Xeon).", "PBEsol forces on displaced atoms in VASP, 5 runs (34 atoms): 957 to 2,482 s each on 32 vCPUs (AMD EPYC, Intel Xeon).", "r²SCAN+rVV10 relaxation in VASP, 3 runs (34 atoms): 1,532 to 1,851 s each on 32 vCPUs (AMD EPYC, Intel Xeon).", "PBEsol permittivity and Born charges by perturbation theory in VASP, 2 runs (34 atoms): 1,983 to 2,155 s each on 32 vCPUs (AMD EPYC).", "r²SCAN+rVV10 forces on displaced atoms in VASP, 7 runs (34 atoms): 843 to 1,398 s each on 32 vCPUs (AMD EPYC, Intel Xeon).", "r²SCAN+rVV10 relaxation under constant forces in VASP, 3 runs (34 atoms): 832 to 2,205 s each on 32 vCPUs (AMD EPYC, Intel Xeon).", "PBEsol relaxation under constant forces in VASP, 2 runs (34 atoms): 307 to 1,232 s each on 32 vCPUs (AMD EPYC).", "LDA relaxation in VASP (34 atoms): 877 s on 32 vCPUs (Intel Xeon).", "LDA forces on displaced atoms in VASP, 3 runs (34 atoms): 722 to 1,037 s each on 32 vCPUs (AMD EPYC, Intel Xeon).", "LDA permittivity and Born charges by perturbation theory in VASP (34 atoms): 1,645 s on 32 vCPUs (AMD EPYC).", "LDA relaxation under constant forces in VASP (34 atoms): 776 s on 32 vCPUs (AMD EPYC).", "r²SCAN+rVV10 levels on a fine mesh in VASP (34 atoms): 427 s on 32 vCPUs (AMD EPYC).", "PBEsol levels on a fine mesh in VASP, 2 runs (34 atoms): 198 to 274 s each on 32 vCPUs (AMD EPYC, Intel Xeon).", "LDA levels on a fine mesh in VASP (34 atoms): 273 s on 32 vCPUs (AMD EPYC).", "HSE06 single point in VASP (34 atoms): 2,021 s on 32 vCPUs (Intel Xeon).", "dielectric-dependent hybrid single point in VASP (34 atoms): 1,909 s on 32 vCPUs (AMD EPYC)."]}